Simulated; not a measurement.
{"formula": "Cu2Al2SeS3", "space_group": "C2", "property": "point defect", "of": {"defect": "Mg on Al's site"}, "method": {"name": "HSE06 supercell at one k-point, with the atoms held where r²SCAN left them after a search in PBEsol, and corrected for its size", "program": "VASP 6.6.1, with our DFT code for the band gap and the permittivities, and pydefect 0.10.1 for the correction", "known_error": "Only two deep acceptors' levels were checked, which were 0.06 and 0.13 eV deeper than measured."}, "notes": ["Charges from +1 to −1 were calculated, in a supercell of 48 atoms whose images lie 10.0 Å apart. There, at one mean-value k-point, away from Γ, VASP relaxed six defect structures with PBEsol, and then, with r²SCAN, the best at each charge that the defect held. A relaxation stops, often at its first step in the second functional, once it is predicted to gain under 4 meV more in the first or 8 meV in the second, and that gain is counted. One that runs out of steps may have up to 50 meV left. The size correction (after Kumagai and Oba) uses a static permittivity of 8.1 to 8.4 by axis.", "Only the nearest neighbours are listed, so longer bonds may be left out.", "The remaining notes are on the crystal's structure and ground state.", "r²SCAN puts Cu's and Ag's filled d levels too high, so such a compound's gap is typically 0.6 to 1.1 eV too narrow, and can close."], "caution": "Some of these results are doubtful; see the notes after them.", "values": {"host_band_gap_eV": 2.85, "stable_charges": [0, -1], "transition_levels": [{"charges": "0/-1", "above_valence_band_eV": null, "below_conduction_band_eV": null}]}, "structure": {"cell": {"a": 11.871, "b": 5.365, "c": 5.369, "beta": 116.57}, "sites": [["Cu", "4c", 0.1321, 0, 0.8676], ["Al", "4c", 0.1274, 0.5205, 0.3839], ["Se", "2a", 0, 0.2625, 0], ["S", "2b", 0, 0.7578, 0.5], ["S", "4c", 0.2501, 0.2652, 0.7413]], "relaxed_in": "r²SCAN", "starting_structure": "a calculated one from the Open Quantum Materials Database"}, "ground_state": {"method": "r²SCAN", "program": "our DFT code", "energy_above_hull_meV_per_atom": 5, "magnetic_order": "none"}, "notes_on_the_results": {"notes": ["VASP then ran HSE06 on two of the defect's structures and on the perfect cell, with the atoms held. Those are the states that were stable in r²SCAN or might become so, and the hybrid hasn't tested any other charge. The valence-band top is the perfect cell's highest level, moved by r²SCAN's step from its k-point to the true top, and the gap of 2.8 eV is HSE06's by our DFT code.", "A carrier is widely spread in the hybrid. In so small a cell its exchange with itself and the size correction then make its level too deep, so that isn't settled. In our tests such acceptors came out 0.15 to 0.35 eV deeper than measured.", "As the Fermi level rises through the gap, the defect's charge goes from 0 to −1. (0/−1) isn't settled, and came out 0.26 eV above the valence-band top and 2.59 eV below the conduction-band bottom. No positive state was found to be stable in the gap.", "Counting from the valence-band top, the study from r²SCAN's energies, in the same gap, has (0/−1) at 0.09 eV.", "At a charge of −1, it has 3 S at 2.39 Å and 1 Se at 2.50 Å, where Al had 3 S at 2.27 Å and 1 Se at 2.38 Å. At a charge of 0, with one unpaired electron, it has 3 S at 2.40 Å and 1 Se at 2.51 Å, where Al had 3 S at 2.27 Å and 1 Se at 2.38 Å.", "At a charge of 0 a carrier has a wide orbital, which in so small a cell gains up to 0.14 eV too much by exchange with itself, so it may be bound that much less.", "HSE06 often makes so wide a gap too narrow, by a few tenths of an eV or, in the widest, by over 2 eV, so levels may lie further from one edge or both than is given, and one just inside the true gap may be missed."]}, "run_times": {"this_property": ["Our DFT code, r²SCAN single point (8 atoms, 60 k-points): 7 s on 4 vCPUs (AMD EPYC).", "Our DFT code, HSE06 single point with band energies (8 atoms, 60 k-points, bands at 2 k-points): 55 s on 16 vCPUs (AMD EPYC).", "Our DFT code, r²SCAN single point with band energies (8 atoms, 128 k-points, bands at 4 k-points): 12 s on 4 vCPUs (AMD EPYC).", "Our DFT code, r²SCAN DFPT Γ-point phonons, permittivity and Born charges with their ground state (8 atoms, 96 k-points, further k-points of its own for the field's response): 36 s on 16 vCPUs (AMD EPYC).", "pydefect, finite-size charge corrections, 6 runs: 2 to 4 s each on 4 vCPUs, summing to 14 s.", "Its runs, timed or not, include those on the perfect crystal, and the semilocal search for the defect's structures."]}}